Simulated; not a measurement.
{"property": "XPS core-level shifts at a defect", "host": "monoclinic HfO₂", "formula": "HfO2", "space_group": "P2_1/c", "defect": "Sn on a site of Hf next to an interstitial N", "symbol": "Sn_Hf–N_i(+1)", "charge": 1, "series": ["Core-level shifts of N in monoclinic HfO₂", "Core-level shifts of Sn in monoclinic HfO₂", "Core-level shifts of the host's atoms around a guest on a site of Hf next to an interstitial N in monoclinic HfO₂"], "method": "Every value is calculated by DFT, and not measured, in the plane-wave PAW program VASP 6.6.1. The cell has 144 sites, on a lattice from r²SCAN in our DFT code, with one mean-value k-point, a cutoff of 410 eV and the PAW files Hf_sv_GW, N, O and Sn_d. The start is the lowest state of this charge in an earlier search of many sites, shapes and spins, in r²SCAN and HSE06. Its relaxation is in the meta-GGA r²SCAN, as a closed shell. That state's bonds, charges and core levels are used to choose at most three atoms, within 5.5 Å of the defect. On that structure, r²SCAN, the screened hybrid HSE06 and the GGA PBEsol give each one's binding energy as the difference of two total energies (ΔSCF), without and with a whole core hole. Its electron leaves the cell, the valence electrons relax, and the atoms and the other core electrons are held. The hole has no spin, and there is no spin–orbit coupling. Such an energy holds a constant of the PAW file, so only its shift is given, from a reference in the same supercell. Our own code aligns each cell with the perfect one by its far atoms' core levels, and takes out the potential of a charged defect's images, as Kumagai and Oba's point charges (Phys. Rev. B 89, 195205) in the crystal's calculated static permittivity. Bader charges are from critic2, with the smooth valence density summed in the whole density's basins, so they can differ from all-electron ones. The warm-ups start from neutral atoms' density, which in a charged cell draws a harmless warning from VASP's mixer (BRMIX).", "definitions": "A positive shift is to a higher binding energy. It's that between two peaks of one sample, with one Fermi level, in the limit of few defects. A defect that moves the Fermi level also moves all the peaks together, which isn't counted. A charged defect's own potential is counted, with no screening by free carriers or by a nearby defect of the other sign. The initial-state part is from the Kohn–Sham core level in the ground state, and the screening part is the rest, which is negative where the electrons screen the hole better than at the reference. The final state is the one that an SCF with a closed shell reached, and there are no satellites, widths or intensities. Few atoms lie beside a dilute defect, so a shift doesn't show that its peak could be seen. A small v is a vacancy.", "lab_check": "This method missed its lab check, whose mark was a mean miss of 25%. On 36 shifts of a host's atom with one or two known bonds changed, r²SCAN's mean miss was 0.63 eV, or 56% of the measured shifts' mean size (59% in HSE06 and 52% in PBEsol). Of the 34 that were measured at 0.3 eV or more, it gave 33 the right sign and 1 almost no shift, but it gave the smaller shift of Si–H in silicon the wrong sign. All are lines of O, C, Si, Ge or As, so no metal's line was checked, and none was measured at a lone defect in a bulk crystal. They are of the same bond at a surface, at an interface or in a film, where its strain, screening and charge differ. Our shift was too large in 13 of the 14 where our defect was charged (mostly O–H), and too small in 15 of the 22 where it was neutral. On 6 shifts between two forms of a guest, mostly in heavily doped or implanted samples, r²SCAN's mean miss was 2.55 eV (89%), with every sign right. Most of that miss is from two shifts in SiO₂ between forms of opposite charge, which it made about 2.5 times too large.", "known_error": "In our tests in r²SCAN, a cell about twice as large moved 35 shifts at 16 charged defects by a mean 0.02 eV (1.5% of their mean size) and at most 0.08, and 12 shifts at 6 neutral ones by a mean 0.04 eV (6%) and at most 0.15, at a deep defect in silicon. A cutoff of 600 eV with harder PAW files for the light elements moved 20 shifts by a mean 0.01 eV (0.7%). Like atoms' core levels in the perfect cells differ by up to 0.04 eV, and mostly by under 0.01, so a shift of under 0.1 eV means little. Searching 61 defects again, with three times the random moves, found a lower state at 7 of their 183 stable charges (4%).", "lines": [{"line": "N 1s", "atom": "N1", "which": "the defect's own N", "neighbours_in_r²SCAN": "2 O at 1.46 to 1.52 Å and 2 Hf at 2.15 to 2.43 Å", "Bader_charge_in_r²SCAN_e": -0.16, "against": "the line of N_O(-1) in the same crystal", "shift_eV": {"r²SCAN": 5.54, "HSE06": 5.69, "PBEsol": 5.28}, "agreement_between_methods": "The three methods agree on the sign. They span 0.41 eV, or 7% of their mean size.", "parts_in_r²SCAN_eV": {"initial_state": 4.96, "screening": 0.58}, "alignment_and_images_included_in_r²SCAN_eV": 0.43, "reference_sites_in_r²SCAN": [{"neighbours": "4 Hf at 2.10 to 2.17 Å and 4 O at 2.57 to 2.70 Å", "Bader_charge_e": -1.7}]}, {"line": "Sn 3d", "atom": "Sn2", "which": "the defect's own Sn", "neighbours_in_r²SCAN": "7 O at 2.02 to 2.38 Å", "Bader_charge_in_r²SCAN_e": 2.55, "against": "the line of Sn_Hf(0) in the same crystal", "shift_eV": {"r²SCAN": 0.44, "HSE06": 0.45, "PBEsol": 0.41}, "agreement_between_methods": "The three methods agree on the sign. They span 0.04 eV, or 9% of their mean size.", "parts_in_r²SCAN_eV": {"initial_state": 0.46, "screening": -0.02}, "alignment_and_images_included_in_r²SCAN_eV": 0.23, "reference_sites_in_r²SCAN": [{"neighbours": "7 O at 2.04 to 2.39 Å", "Bader_charge_e": 2.56}]}, {"line": "O 1s", "atom": "O3", "which": "the O whose bonds the defect changes most, or one of several such, which is on or near a site of its own, 1.5 Å from the nearest part of the defect", "neighbours_in_r²SCAN": "1 N at 1.46 Å, 2 Hf at 2.13 to 2.21 Å and 1 Sn at 2.38 Å", "Bader_charge_in_r²SCAN_e": -0.92, "against": "the line of O on the same kind of site in the perfect crystal", "shift_eV": {"r²SCAN": 2.34, "HSE06": 2.39, "PBEsol": 2.28}, "shift_from_the_mean_line_of_all_its_sites_eV": {"r²SCAN": 2.09, "HSE06": 2.13, "PBEsol": 2.04}, "agreement_between_methods": "The three methods agree on the sign. They span 0.11 eV, or 5% of their mean size.", "parts_in_r²SCAN_eV": {"initial_state": 2.4, "screening": -0.06}, "alignment_and_images_included_in_r²SCAN_eV": 0.26, "reference_sites_in_r²SCAN": [{"share": 0.5, "neighbours": "4 Hf at 2.14 to 2.25 Å", "Bader_charge_e": -1.35, "shift_from_the_mean_eV": 0.24}, {"is_this_atom's": true, "share": 0.5, "neighbours": "3 Hf at 2.04 to 2.14 Å", "Bader_charge_e": -1.29, "shift_from_the_mean_eV": -0.24}]}], "structure_in_r²SCAN": {"shape": "One N lies between the sites, with 2 O at 1.46 to 1.52 Å and 2 Hf at 2.15 to 2.43 Å. One Sn lies on a 7-fold site of Hf, with 7 O at 2.02 to 2.38 Å. Those two atoms are 2.97 Å apart.", "largest_force_eV_per_Å": 0.03, "triplet_above_the_closed_shell_at_this_structure_and_k_point_eV": 3.8, "nearest_and_most_shifted_atoms": {"columns": "atom, x, y and z (Å from the defect's middle), Bader charge (e), and initial-state shift (eV; Hf 4f, N 1s, O 1s and Sn 3d) from its own site in the perfect crystal, or for one of the defect's own atoms from its reference", "rows": ["N1 -0.604 -1.138 -0.742 -0.16 +4.96", "Sn2 0.605 1.138 0.742 +2.55 +0.46", "O3 -0.367 0.217 -1.226 -0.92 +2.40", "O4 -0.780 -1.995 -1.986 -0.95 +2.36", "O5 -0.561 -0.302 1.543 -1.26 +0.38", "O6 -1.116 2.164 0.353 -1.29 +0.42", "O7 1.266 2.494 2.144 -1.33 +0.48", "O8 2.081 -0.042 -0.251 -1.33 +0.56", "Hf9 1.210 -1.182 -1.900 +2.58 +0.17", "O10 1.656 2.576 -0.474 -1.34 +0.43", "O11 1.804 -0.020 2.398 -1.34 -0.01", "Hf12 -2.175 -1.495 1.077 +2.66 +0.22", "O13 -1.167 -3.198 0.511 -1.28 +0.07", "O14 -2.990 -0.011 -0.261 -1.34 +0.09", "O15 1.777 -2.629 -0.478 -1.34 +0.21", "Hf16 -1.912 -3.796 -1.410 +2.65 +0.38"]}, "references": {"N_O(-1)": "One N lies on a 4-fold site of O, with 4 Hf at 2.10 to 2.17 Å and 4 O at 2.57 to 2.70 Å. The site of O that holds N is of kind 1 of 2, which has 4 Hf at 2.14 to 2.25 Å in the perfect crystal.", "Sn_Hf(0)": "One Sn lies on a 7-fold site of Hf, with 7 O at 2.04 to 2.39 Å."}, "primitive_cell_Å": ["5.1136 0.0000 -0.0068", "0.0000 5.1816 0.0000", "-0.8647 0.0000 5.2237"], "supercell_matrix": [[-1, 2, -1], [1, 2, 1], [2, -1, -1]], "nearest_image_Å": 12.4}, "run_times": ["r²SCAN relaxation in VASP, with core levels and a triplet's single point, 3 runs (144 to 145 atoms): 472 to 1,025 s each on 16 vCPUs (AMD EPYC).", "r²SCAN relaxation of the perfect cell in VASP, with core levels and Bader charges (144 atoms): 341 s on 16 vCPUs (AMD EPYC).", "r²SCAN single point in VASP, and its Bader charges in critic2, 4 runs (144 to 145 atoms): 270 to 344 s each on 16 vCPUs (AMD EPYC, Intel Xeon).", "r²SCAN single points without a core hole and with each, in VASP, from a semilocal warm-up, 4 runs (144 to 145 atoms): 404 to 891 s each on 16 vCPUs (AMD EPYC).", "HSE06 single point without a core hole, in VASP, from a semilocal warm-up, 4 runs (144 to 145 atoms): 1,096 to 1,899 s each on 16 vCPUs (AMD EPYC, Intel Xeon).", "HSE06 single point with a core hole, in VASP, from a semilocal warm-up, 7 runs (144 to 145 atoms): 1,254 to 2,362 s each on 16 vCPUs (AMD EPYC, Intel Xeon).", "PBEsol single points without a core hole and with each, in VASP, from a semilocal warm-up, 4 runs (144 to 145 atoms): 199 to 619 s each on 16 vCPUs (AMD EPYC).", "PBEsol single point without a core hole, in VASP, from a semilocal warm-up (144 atoms): 222 s on 16 vCPUs (AMD EPYC)."]}